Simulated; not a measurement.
{"formula": "K2TlNiF6", "space_group": "R-3", "property": "band gap", "method": {"name": "HSE06, without phonons or spin–orbit coupling, but for the values that name the coupling", "program": "dft", "known_error": "In our tests on 44 magnetic insulators of 3d metals, HSE06 missed the measured gap, mostly an edge of absorption, by 0.7 eV on average, and was usually too wide."}, "notes": ["Whether the gap is direct is judged in the zone of the magnetic cell, which is twice as large as the crystal's primitive cell and folds its bands.", "That is with the moments along c, and is only an estimate, since a magnet's band edges may be other states in the two methods.", "The remaining notes are on the crystal's structure and ground state.", "r²SCAN+U can choose the wrong magnetic order, or give one to a crystal that really has none."], "caution": "The crystal's structure or ground state is in some doubt; see the notes after the results.", "values": {"band_gap_eV": 1.91, "gap_type": "indirect", "least_direct_gap_eV": 2.56, "band_gap_with_spin_orbit_eV": 1.91, "sizes_of_the_largest_moments_within_atomic_spheres_μB": {"Ni": 1.73}}, "structure": {"cell": {"a": 6.093, "c": 29.726}, "sites": [["K", "6c", 0, 0, 0.1189], ["K", "6c", 0, 0, 0.361], ["Tl", "3a", 0, 0, 0], ["Tl", "3b", 0, 0, 0.5], ["Ni", "6c", 0, 0, 0.2432], ["F", "18f", 0.0207, 0.4448, 0.8693], ["F", "18f", 0.0421, 0.4339, 0.3869]], "relaxed_in": "r²SCAN+U (U = 2.4 eV on Ni)", "starting_structure": "a calculated one from the Open Quantum Materials Database"}, "ground_state": {"method": "r²SCAN+U", "program": "dft", "energy_above_hull_meV_per_atom": 83, "band_gap_eV": 1.11, "band_gap_with_spin_orbit_eV": 1.11, "magnetic_order": "antiferromagnetic"}, "notes_on_the_results": {"notes": ["Spin–orbit coupling doesn't change the gap in r²SCAN+U on this structure, and so is taken not to change HSE06's.", "The remaining notes are on the crystal's structure and ground state.", "The crystal's relaxation began in space group I4/m with 10 atoms in the primitive cell, and didn't keep that symmetry.", "Against the structure on which the magnetic orders were first compared, the lowest one's relaxation shifts atoms by up to 0.59 Å."]}, "run_times": {"this_property": ["HSE06 single point with band energies (40 atoms, 16 k-points, bands at 5 k-points, spin-polarised): 3.1 min on 32 vCPUs (Intel Xeon)."]}}